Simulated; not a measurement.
{"material": "amorphous Sb₄₀Ge₂₄Se₃₆", "nominal_atomic_percent": {"Ge": 24.0, "Sb": 40.0, "Se": 36.0}, "how_its_cells_were_made": "A learned potential (a NEP) cooled 6 melts of about 100 atoms (starting temperature 1200 K) at 0.7 K/ps, under 0.3 GPa, and another, PET-MAD, annealed them. VASP, in r²SCAN+rVV10 without spin, then relaxed each glass's atoms and volume at 0 K. The melts were cooled under a load, which was chosen to bring six trial glasses near their measured densities. So fast a quench leaves more disorder than a real glass has, and the composition may really crystallise or unmix.", "cells": 6, "density": {"method": "The volume that VASP's r²SCAN+rVV10 gave after the learned potential's quench.", "known_error": "It was about 4% under the measured density in 32 chalcogenide glasses and films.", "g_per_cm3": 5.31}, "thermal_conductivity": {"method": "Calculated by the harmonic theory of Allen and Feldman, in r²SCAN+rVV10 without spin, by our plane-wave PAW DFT code. That relaxed each cell's atoms again at its volume, to 0.003 eV/Å, and found its force constants by perturbation theory, at 300 eV and Γ. They were interpolated to 4×4×4 wavevectors, with the long-ranged forces of the Born charges. Those forces are left out in cells 1, 2, 3, 4 and 5, and the levels there are smeared by 0.05 eV. A mode's diffusivity sums its couplings to the others by the heat flux, and we gave that sum's delta function a Gaussian's standard deviation of 0.36 to 0.38 meV, which is four spacings of the lower half of the modes. The modes have Bose–Einstein statistics, and the structure is frozen at every temperature. Anharmonicity, the long free paths of sound waves, any electrons' heat and a film's interfaces are left out.", "known_error": "It usually reads low, and it failed its check on changes. For about 35 chalcogenide glasses and films at room temperature, it gave a median of about 0.75 of the measured value, and 0.6 to 1.15 for eight in ten. Most bulk selenides read about 0.7, as did Ge₂Sb₂Te₅, the best-measured film, while one laboratory's films and two Te-rich glasses mostly read high. It followed the changes among bulk Ge–Ga–Se glasses, but among like tellurides it did worse than assuming none. Other temperatures are unchecked, and many such glasses soften or crystallise below 600 K.", "numerical_tests": "In tests on about ten chalcogenide cells, another k-point moved the value at 300 K by up to 4%, and the recommended 500 eV by about 1% at most. Leaving out the Born charges' forces lowered it by 2 to 6%. VASP's force constants, with our own sum, gave 7% more in one cell. Twice the atoms moved GeSe₂'s by −1 ± 3%.", "cautions": ["Some of these results are doubtful; see the notes after them."], "at_300_k_w_per_m_k": 0.156, "its_standard_error_over_the_cells": 0.004, "by_cell_at_300_k_w_per_m_k": {"1": 0.148, "2": 0.149, "3": 0.153, "4": 0.152, "5": 0.171, "6": 0.161}, "thermal_diffusivity_at_300_k_mm2_per_s": 0.116, "by_temperature_w_per_m_k": {"100 K": 0.144, "150 K": 0.151, "200 K": 0.154, "250 K": 0.155, "300 K": 0.156, "400 K": 0.157, "500 K": 0.157, "600 K": 0.157}, "notes_on_the_results": {"cautions": ["In cells 1, 4 and 5, some interpolated modes away from Γ are imaginary, and are left out.", "Cell 2: Its response to a field was very uneven, or off by over 10% by the program's estimate, so it was run again without the field."]}}, "minimum_thermal_conductivity": {"method": "Cahill and Pohl's formula, for comparison, with the speeds of sound from Voigt's averages of VASP's r²SCAN+rVV10 elastic constants. For those a learned potential proposed how the ions follow a strain.", "known_error": "It reads high. For about 35 chalcogenides, the value at 300 K was a median 1.3 times the measured one, and 1.1 to 2.1 for eight in ten. Such cells' Young's moduli average about 14% under the measured ones, so the speeds are probably a little low.", "longitudinal_and_transverse_speeds_km_per_s": [2.59, 1.43], "at_300_k_w_per_m_k": 0.31, "at_high_temperature_w_per_m_k": 0.32}, "thermodynamics": {"method": "Our harmonic sums over the same r²SCAN+rVV10 modes of our DFT code, at constant volume.", "known_error": "They weren't checked against measurements. They leave out anharmonicity, expansion, the glass transition and the configurational entropy.", "heat_capacity_j_per_g_k": {"100 K": 0.197, "150 K": 0.228, "200 K": 0.242, "250 K": 0.249, "300 K": 0.253, "400 K": 0.258, "500 K": 0.26, "600 K": 0.261}, "vibrational_entropy_at_300_k_j_per_k_and_mole_of_atoms": 43.2, "zero_point_energy_mev_per_atom": 23.4}, "vibrations": {"method": "Our sums over the same harmonic r²SCAN+rVV10 modes and Allen–Feldman diffusivities of our DFT code, with the cells pooled. A participation ratio is 1 where all atoms share a mode's energy equally.", "known_error": "They weren't checked against measurements. In four cells of various glasses, VASP's wavenumbers agreed within about 5 cm⁻¹ (root mean square). So small a cell describes the lowest band poorly, and overstates a localised mode's participation ratio.", "columns": ["per cent of the modes", "their mean diffusivity in mm²/s", "per cent of the conductivity at 300 K", "their mean participation ratio at Γ", "per cent of the infrared intensity at Γ, by the Born charges of cell 6"], "by_wavenumber_per_cm": {"0 to 20": [1.9, 0.61, 10.3, 0.3, 2.3], "20 to 40": [8.5, 0.309, 23.5, 0.47, 2.5], "40 to 60": [12.4, 0.221, 24.5, 0.49, 5.5], "60 to 80": [12.9, 0.165, 18.8, 0.47, 7.4], "80 to 100": [10.3, 0.111, 10.2, 0.41, 7.8], "100 to 120": [6.5, 0.065, 3.7, 0.28, 6.0], "120 to 140": [5.9, 0.038, 2.0, 0.19, 6.5], "140 to 160": [8.0, 0.03, 2.1, 0.17, 9.5], "160 to 180": [7.0, 0.026, 1.6, 0.14, 7.0], "180 to 200": [7.1, 0.026, 1.5, 0.13, 10.0], "200 to 220": [6.6, 0.018, 1.0, 0.1, 10.2], "220 to 240": [4.4, 0.012, 0.4, 0.08, 10.2], "240 to 260": [4.0, 0.008, 0.3, 0.06, 7.9], "260 to 280": [3.1, 0.006, 0.1, 0.05, 5.1], "280 to 300": [1.4, 0.004, 0.0, 0.04, 2.0], "300 to 320": [0.1, 0.0, 0.0, 0.02, 0.0]}}, "run_times": ["r²SCAN+rVV10 relaxation, perturbation theory and Allen–Feldman sums in our DFT code, 5 runs (100 atoms): 935 to 1,055 s each on 16 vCPUs (AMD EPYC).", "r²SCAN+rVV10 relaxation, perturbation theory with a field and Allen–Feldman sums in our DFT code, 2 runs (100 atoms): 1,059 to 1,113 s each on 16 vCPUs (AMD EPYC)."]}